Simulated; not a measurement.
{"formula": "Y4Ti3SnO14", "space_group": "R-3m", "property": "refractive index and optical absorption", "method": {"name": "r²SCAN by independent particles, moved to HSE06's gap, without excitons, local fields, phonons or spin–orbit coupling", "program": "dft", "known_error": "In our tests on 54 crystals with direct gaps over 1.2 eV, it missed the refractive index measured below the gap by 3% on average, while Abbe numbers were about a quarter too high, and absorption near the edge was often only half the measured."}, "notes": ["The onsets share the error of HSE06's gap. In our tests on 35 oxides of early transition metals to which it gave over 4 eV, HSE06's gap was always wider than the measured one, mostly an edge of absorption, by 1.0 eV on average.", "The remaining notes are on the crystal's structure and ground state.", "In a wide-gap oxide of Ti, V, Nb, Ta, Mo or W, the gap in r²SCAN is typically 0 to 15% below the measured edge of absorption, by our tests."], "structure": {"cell": {"a": 7.197, "c": 17.6}, "sites": [["Y", "3a", 0, 0, 0], ["Y", "9d", 0.5, 0, 0.5], ["Ti", "9e", 0.5, 0, 0], ["Sn", "3b", 0, 0, 0.5], ["O", "6c", 0, 0, 0.1241], ["O", "18h", 0.1353, 0.8647, 0.69], ["O", "18h", 0.1437, 0.8563, 0.4439]], "relaxed_in": "r²SCAN", "starting_structure": "a calculated one from the Materials Project"}, "values": {"refractive_index_at_long_wavelengths": 2.1, "electronic_permittivity": 4.42, "refractive_index_at_589_nm": 2.16, "refractive_index_at_589_nm_by_polarisation": {"across c": 2.17, "along c": 2.12}, "birefringence_at_long_wavelengths": 0.041, "birefringence_at_589_nm": 0.05, "abbe_number": 29, "onset_of_direct_absorption_at_1_per_μm_eV": 4.79, "onset_above_band_gap_eV": 0.02, "onset_of_direct_absorption_at_10_per_μm_eV": 4.92, "direct_absorption_at_589_nm_per_μm": 0, "efficiency_of_an_ideal_solar_cell_0.5_μm_thick_by_direct_absorption_percent": 0.0}, "ground_state": {"method": "r²SCAN", "program": "dft", "energy_above_hull_meV_per_atom": 10, "magnetic_order": "none"}, "notes_on_the_results": {"notes": ["Every transition is moved up by 1.26 eV, which makes the least direct gap 4.79 eV, as in HSE06. That is also its band gap, to within 0.02 eV.", "The transition across r²SCAN's least direct gap, at Γ, is allowed: its Kane energy 2|p|²/m is 1.47 eV, as a mean over polarisations (2.1 across c and 0.15 along c). Several states lie at each end, and the Kane energy is summed over those at one end.", "Some polarisation reaches 1 per μm at 4.79 eV, and at 4.95 eV all of them do, a spread of 0.16 eV. By axis, it is first reached at 4.79 eV across c and 4.95 eV along c.", "Up to 12 eV, the mean ε₂, smoothed, has peaks of 5.0 at 5.8 eV and 6.2 at 8.6 eV."]}, "run_times": {"this_property": ["HSE06 single point with band energies (22 atoms, 3×3×3 k-mesh, bands at 7 k-points): 65 s on 16 vCPUs (Intel Xeon).", "r²SCAN single point with independent-particle optics, 2 runs (22 atoms, 4×4×4 k-mesh): 19 s (1 k-point for the optics, 71 empty bands) and 5.5 min (95 empty bands) on 4 vCPUs (Intel Xeon 6975P-C).", "Together these used 41 vCPU-minutes."]}}